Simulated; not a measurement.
{"material": "amorphous SiO₂/largely crystalline HfO₂ with an oxide layer of 50% Ga and 50% Po", "family": "dipole layers between amorphous silica and largely crystalline hafnia", "design": {"dopant": "Ga", "codopant": "Po", "share": 50}, "added_cations_1e14_per_cm2": {"Ga": 3.63, "Po": 3.63}, "method": "Learned potentials made this structure. NEP89 quenched the two films, and PET-MAD relaxed them, and then, with every mass set to 25 u, melted the middle of the stack at 5000 K, held it at 3200 K for 4.5 ps, cooled it to 1400 K in 9 ps and then to 100 K, and relaxed it. r²SCAN at 500 eV (PAW, Γ point, dipole correction) then relaxed it for up to 12 steps, towards 0.12 eV/Å. Atoms tagged 0 stayed where the potentials put them, and those tagged 2 moved as one body. The undoped stacks' and crystalline oxides' values were calculated beforehand in the DFT code, with the same PAW files. A threshold shift is the vacuum step of a blank, which is the same stack with a layer of HfO₂, less this stack's.", "check_against_measurements": "This method missed its check: for six elements, differences between mean shifts were 0.32 V off, where 0.25 was allowed and predicting no change gives 0.44. That supports a large change's direction, and not its size. The other quantities are unchecked. No measured shift was compared for Ga. No measured shift was compared for Po.", "limits": "There is no silicon channel, gate metal or fixed charge, and the layer was put at the interface by hand. The potentials have no explicit long-range electrostatics. PET-MAD's energies favour large dipoles more than r²SCAN's do, so it probably exaggerates differences between layers. The slab's free faces can set its gap. The melt's height is fixed by an assumed volume for each oxide, which the added thickness mostly repeats.", "note": "This is one small glass. Its step scatters from glass to glass by 0.6 to 1.2 V, depending on the layer, so only the mean of many is a prediction. A state's shares are as the DFT code divides it among the atoms, and another division would give other shares.", "zero_of_the_shifts": "The blank only adds HfO₂ to HfO₂, which should shift nothing, yet its vacuum step lies 0.26 ± 0.05 V from that of the stack with no layer, for an unknown cause. So the zero of these shifts is unsure by about that much, and those from the blank were mostly more negative than the measured ones.", "threshold_shift_of_all_cells_V": {"mean": -0.516, "standard_error": 0.066, "cells": 127, "mean_from_the_stack_with_no_layer": -0.252}, "r2SCAN": {"vacuum_step_hafnia_less_silica_eV": -1.281, "slab_gap_eV": 3.03, "highest_filled_state_shares": {"Si": 0.01, "O": 0.95, "Hf": 0.03, "Po": 0.0, "Ga": 0.01}, "lowest_empty_state_shares": {"Si": 0.01, "O": 0.46, "Hf": 0.05, "Po": 0.48, "Ga": 0.01}, "threshold_shift_V": -0.246, "largest_force_left_eV_per_angstrom": 0.077, "dopants": {"Ga": {"effective_coordination_number": 4.59, "oxygen_bond_angstrom": 1.902, "share_of_its_oxygens_on_Si": 0.32, "share_of_its_oxygens_on_Hf": 0.74}, "Po": {"effective_coordination_number": 3.51, "oxygen_bond_angstrom": 2.055, "share_of_its_oxygens_on_Si": 0.2, "share_of_its_oxygens_on_Hf": 0.87}}, "Si_O_Si_bridges": 40, "oxygens_on_one_Si": 16, "O_O_bonds": 0}, "structure_from_the_learned_potentials": {"cell_angstrom": [10.5, 10.5, 29.0], "elements": "Si O O O O O O O O O Si O Si O O Si Si Si O O O O Si O O O O O Si O O Si O O O Si Si O O O O O O O O Si O Si O O Si Si Si O Si Si Si Si O O Si O O Si O O O Si O O Si O O O Hf Hf Hf O O Hf Hf O O O O Hf O O O Hf O O Hf O O O Hf O O Hf Hf Hf O Hf O O O O Hf O Hf O O O Hf Hf O O O O Hf O Hf O Hf O O O O Hf O O O O O O O Hf O O O O Hf Hf Po Po O O Po O O O Ga O O Ga O O O Ga Ga O O O Po O", "tags": "1011111110001011000010010010010011111100010010001011111110001100110001112112111111112222111212121212212112212222211121222121221212221121112112221111111111111111111111", "positions_angstrom": [[6.629, 4.672, 11.64], [1.604, 3.578, 8.594], [8.743, 1.675, 9.789], [1.876, 7.404, 12.075], [7.015, 6.26, 11.678], [8.3, 9.62, 9.724], [6.937, 1.534, 11.777], [5.955, 4.531, 10.128], [5.067, 0.2, 10.632], [5.848, 6.997, 8.957], [1.526, 3.075, 7.061], [8.261, 9.441, 5.33], [8.325, 2.213, 11.282], [1.726, 1.472, 6.996], [9.199, 8.222, 11.853], [9.192, 8.356, 10.248], [8.939, 3.014, 5.976], [4.393, 4.19, 7.003], [9.164, 0.213, 7.453], [5.529, 4.785, 5.944], [8.032, 3.798, 11.504], [5.599, 0.946, 6.158], [9.341, 0.075, 5.835], [1.606, 2.159, 12.969], [7.541, 5.536, 7.514], [2.897, 3.779, 6.397], [4.253, 1.98, 12.388], [0.413, 10.182, 5.573], [8.28, 0.438, 8.773], [2.623, 7.621, 9.546], [4.138, 5.215, 8.236], [7.196, 8.347, 5.962], [1.001, 1.678, 10.514], [5.619, 10.414, 13.226], [2.576, 10.038, 10.068], [0.597, 1.213, 12.044], [1.698, 8.913, 9.306], [4.807, 8.949, 15.978], [1.435, 9.415, 7.813], [3.192, 10.084, 5.925], [8.231, 4.339, 5.272], [0.688, 10.184, 12.484], [5.116, 2.912, 7.699], [6.744, 0.899, 8.488], [8.558, 7.013, 9.564], [7.1, 5.345, 5.954], [7.702, 2.66, 7.0], [7.386, 6.855, 8.458], [3.392, 1.811, 9.359], [7.171, 6.848, 5.274], [2.125, 2.692, 9.889], [4.965, 5.677, 9.536], [2.998, 3.001, 12.614], [9.562, 1.79, 12.28], [3.904, 0.286, 9.522], [9.908, 7.206, 15.693], [5.443, 0.978, 11.993], [1.708, 10.411, 6.557], [7.702, 8.119, 7.491], [9.097, 1.572, 5.184], [2.864, 4.472, 20.037], [4.34, 8.258, 11.724], [4.488, 10.1, 8.154], [6.295, 1.896, 7.296], [0.228, 8.628, 9.863], [3.196, 3.944, 13.902], [5.653, 8.899, 5.98], [4.717, 10.113, 6.545], [10.487, 3.394, 6.487], [2.642, 3.611, 11.13], [3.139, 7.328, 11.096], [3.977, 5.972, 10.776], [4.769, 5.99, 23.816], [8.341, 6.821, 15.706], [6.494, 7.447, 15.93], [6.208, 9.493, 22.289], [5.047, 4.452, 14.853], [9.418, 2.987, 16.548], [9.589, 4.612, 18.873], [7.666, 0.687, 19.564], [5.072, 2.499, 18.286], [5.973, 0.585, 18.214], [6.922, 3.541, 17.966], [7.003, 4.377, 15.112], [2.328, 5.992, 23.764], [0.958, 2.492, 22.284], [10.02, 9.492, 23.816], [5.093, 0.743, 21.998], [6.642, 8.127, 17.959], [2.26, 1.015, 16.371], [3.727, 9.587, 19.78], [10.342, 7.742, 22.001], [5.525, 0.173, 15.181], [5.094, 7.741, 22.002], [0.843, 0.752, 18.195], [10.344, 4.243, 22.0], [10.345, 9.288, 18.46], [2.328, 2.492, 23.757], [0.221, 6.024, 16.514], [8.874, 4.24, 23.393], [6.211, 2.492, 22.294], [7.826, 4.054, 19.682], [10.02, 5.991, 23.815], [7.715, 7.78, 19.655], [6.982, 5.917, 20.047], [5.094, 4.241, 22.001], [2.369, 0.74, 21.802], [8.772, 0.139, 17.671], [0.959, 5.993, 22.29], [2.328, 9.496, 23.762], [3.622, 4.24, 23.39], [7.579, 2.495, 23.772], [7.622, 4.237, 21.809], [1.534, 3.082, 16.752], [2.345, 0.62, 19.686], [0.248, 2.91, 18.556], [7.621, 0.747, 21.809], [2.127, 9.576, 16.477], [7.62, 7.742, 21.808], [4.769, 9.491, 23.813], [3.622, 0.74, 23.387], [0.552, 1.318, 15.174], [6.208, 5.991, 22.291], [6.459, 2.426, 20.157], [3.623, 7.74, 23.391], [7.578, 9.495, 23.762], [4.031, 7.81, 18.132], [2.372, 4.243, 21.803], [1.191, 9.436, 20.098], [8.873, 7.741, 23.392], [10.022, 2.49, 23.813], [10.342, 0.741, 21.998], [3.786, 1.021, 15.182], [9.439, 7.411, 18.754], [4.769, 2.489, 23.816], [4.811, 3.199, 16.458], [6.432, 9.434, 20.179], [2.673, 7.656, 19.772], [7.579, 5.993, 23.764], [1.671, 4.431, 18.905], [3.4, 1.259, 18.065], [2.371, 7.741, 21.807], [0.958, 9.492, 22.288], [8.874, 0.741, 23.392], [6.35, 8.11, 12.188], [0.389, 3.351, 15.124], [1.47, 7.659, 18.102], [4.888, 6.148, 15.916], [8.866, 0.04, 15.662], [5.665, 4.319, 12.857], [0.095, 7.531, 14.277], [7.229, 9.358, 15.383], [0.291, 6.058, 18.507], [9.002, 2.238, 19.51], [8.939, 9.604, 19.881], [7.568, 3.196, 16.272], [7.154, 1.445, 15.632], [9.951, 8.726, 16.455], [1.22, 2.311, 20.217], [5.233, 9.331, 18.641], [0.398, 8.351, 12.66], [3.872, 3.255, 19.717], [5.972, 7.406, 13.963], [1.039, 6.37, 20.256], [3.03, 7.765, 16.379], [3.63, 5.884, 20.067]]}, "structure_after_r2SCAN": {"cell_angstrom": [10.5, 10.5, 29.0], "elements": "Si O O O O O O O O O Si O Si O O Si Si Si O O O O Si O O O O O Si O O Si O O O Si Si O O O O O O O O Si O Si O O Si Si Si O Si Si Si Si O O Si O O Si O O O Si O O Si O O O Hf Hf Hf O O Hf Hf O O O O Hf O O O Hf O O Hf O O O Hf O O Hf Hf Hf O Hf O O O O Hf O Hf O O O Hf Hf O O O O Hf O Hf O Hf O O O O Hf O O O O O O O Hf O O O O Hf Hf Po Po O O Po O O O Ga O O Ga O O O Ga Ga O O O Po O", "tags": "1011111110001011000010010010010011111100010010001011111110001100110001112112111111112222111212121212212112212222211121222121221212221121112112221111111111111111111111", "positions_angstrom": [[6.665, 4.674, 11.558], [1.604, 3.578, 8.594], [8.788, 1.673, 9.754], [1.883, 7.399, 11.999], [6.999, 6.266, 11.613], [8.312, 9.618, 9.723], [6.968, 1.579, 11.699], [5.974, 4.512, 10.061], [5.094, 0.165, 10.623], [5.848, 6.997, 8.957], [1.526, 3.075, 7.061], [8.261, 9.441, 5.33], [8.369, 2.244, 11.228], [1.726, 1.472, 6.996], [9.197, 8.234, 11.83], [9.214, 8.352, 10.224], [8.939, 3.014, 5.976], [4.393, 4.19, 7.003], [9.164, 0.213, 7.453], [5.529, 4.785, 5.944], [8.077, 3.832, 11.395], [5.599, 0.946, 6.158], [9.341, 0.075, 5.835], [1.655, 2.148, 12.904], [7.541, 5.536, 7.514], [2.897, 3.779, 6.397], [4.294, 1.959, 12.338], [0.413, 10.182, 5.573], [8.28, 0.438, 8.773], [2.67, 7.616, 9.498], [4.138, 5.215, 8.236], [7.196, 8.347, 5.962], [1.012, 1.686, 10.468], [5.762, 10.42, 13.176], [2.589, 10.022, 10.075], [0.616, 1.222, 11.993], [1.723, 8.9, 9.291], [4.976, 8.989, 15.897], [1.435, 9.415, 7.813], [3.192, 10.084, 5.925], [8.231, 4.339, 5.272], [0.68, 10.192, 12.425], [5.116, 2.912, 7.699], [6.744, 0.899, 8.488], [8.563, 7.013, 9.556], [7.1, 5.345, 5.954], [7.702, 2.66, 7.0], [7.386, 6.855, 8.458], [3.411, 1.799, 9.354], [7.171, 6.848, 5.274], [2.15, 2.693, 9.867], [4.978, 5.668, 9.518], [3.055, 2.987, 12.565], [9.594, 1.832, 12.251], [3.916, 0.273, 9.525], [10.053, 7.213, 15.622], [5.502, 0.978, 11.956], [1.708, 10.411, 6.557], [7.702, 8.119, 7.491], [9.097, 1.572, 5.184], [3.067, 4.478, 19.892], [4.347, 8.238, 11.727], [4.488, 10.1, 8.154], [6.295, 1.896, 7.296], [0.258, 8.591, 9.855], [3.222, 3.917, 13.872], [5.653, 8.899, 5.98], [4.717, 10.113, 6.545], [10.487, 3.394, 6.487], [2.68, 3.618, 11.097], [3.166, 7.319, 11.053], [4.003, 5.959, 10.766], [5.002, 6.004, 23.659], [8.492, 6.802, 15.663], [6.651, 7.463, 15.809], [6.44, 9.507, 22.133], [5.163, 4.448, 14.76], [9.602, 3.083, 16.395], [9.788, 4.633, 18.739], [7.883, 0.702, 19.391], [5.275, 2.499, 18.159], [6.177, 0.584, 17.995], [7.115, 3.557, 17.808], [7.122, 4.429, 14.962], [2.56, 6.006, 23.608], [1.19, 2.506, 22.128], [10.252, 9.506, 23.659], [5.326, 0.757, 21.842], [6.837, 8.135, 17.822], [2.449, 1.019, 16.238], [3.938, 9.602, 19.624], [10.574, 7.756, 21.845], [5.719, 0.216, 15.143], [5.327, 7.755, 21.846], [1.072, 0.748, 18.042], [10.576, 4.257, 21.843], [10.546, 9.315, 18.334], [2.56, 2.507, 23.601], [0.416, 6.052, 16.408], [9.106, 4.255, 23.236], [6.443, 2.506, 22.138], [8.027, 4.074, 19.522], [10.252, 6.006, 23.659], [7.92, 7.792, 19.512], [7.194, 5.932, 19.889], [5.326, 4.255, 21.845], [2.601, 0.754, 21.646], [8.989, 0.212, 17.532], [1.191, 6.007, 22.133], [2.56, 9.51, 23.606], [3.854, 4.254, 23.234], [7.811, 2.509, 23.615], [7.854, 4.252, 21.652], [1.75, 3.099, 16.616], [2.558, 0.634, 19.544], [0.441, 2.93, 18.421], [7.853, 0.762, 21.652], [2.296, 9.586, 16.225], [7.853, 7.756, 21.651], [5.001, 9.505, 23.657], [3.854, 0.754, 23.231], [0.675, 1.326, 15.106], [6.44, 6.005, 22.135], [6.66, 2.424, 19.983], [3.855, 7.754, 23.235], [7.81, 9.51, 23.606], [4.23, 7.796, 17.985], [2.604, 4.258, 21.647], [1.406, 9.452, 19.955], [9.105, 7.756, 23.235], [10.254, 2.505, 23.656], [10.574, 0.756, 21.841], [3.98, 1.056, 15.047], [9.646, 7.425, 18.644], [5.001, 2.504, 23.66], [4.986, 3.196, 16.339], [6.64, 9.465, 20.014], [2.892, 7.662, 19.62], [7.811, 6.007, 23.608], [1.876, 4.433, 18.758], [3.615, 1.244, 17.913], [2.603, 7.756, 21.651], [1.191, 9.506, 22.131], [9.106, 0.756, 23.236], [6.361, 8.126, 12.046], [0.598, 3.352, 15.012], [1.681, 7.72, 17.953], [5.007, 6.175, 15.752], [9.054, 0.048, 15.533], [5.698, 4.267, 12.759], [0.194, 7.525, 14.187], [7.414, 9.38, 15.295], [0.492, 6.082, 18.373], [9.206, 2.265, 19.375], [9.143, 9.623, 19.738], [7.756, 3.253, 16.103], [7.383, 1.495, 15.464], [10.106, 8.742, 16.35], [1.425, 2.321, 20.06], [5.433, 9.335, 18.482], [0.425, 8.351, 12.581], [4.059, 3.239, 19.579], [6.13, 7.507, 13.853], [1.266, 6.379, 20.094], [3.207, 7.797, 16.251], [3.846, 5.884, 19.904]]}, "run_times": ["melt and quench of 2 cells with the learned potential PET-MAD, 64 runs (166 atoms): 2,006 to 6,921 s each on 4 vCPUs (AMD EPYC, Intel Xeon).", "r²SCAN relaxation, 128 runs (166 atoms): 451 to 1,874 s each on 16 vCPUs (AMD EPYC, Intel Xeon).", "HSE06 single point, 4 runs (166 atoms): 658 to 1,834 s each on 16 vCPUs (AMD EPYC, Intel Xeon)."]}